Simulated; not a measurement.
{"formula": "Nd2Te3", "space_group": "Pnma", "property": "the band gap in LAK, TASK, mTASK or HLE17, semilocal stand-ins for a hybrid", "method": {"name": "a meta-GGA made for gaps, starting from the crystal as relaxed in r²SCAN+rVV10", "program": "VASP 6.6.1", "settings": {"functional": "TASK"}, "run_in": "TASK", "in_general": "Each meta-GGA is self-consistent on the ground state's structure and magnetic order, without spin–orbit coupling. Against measured gaps, our mean signed errors for s–p semiconductors and for insulators over 4.5 eV were: TASK +0.1 and −0.5 eV, mTASK +0.4 and +0.5, LAK −0.2 and −2.4, HLE17 −0.3 and −1.7, and r²SCAN −0.6 and −2.5. All were low for oxides with empty d shells, and TASK averaged −0.7 in oxides and fluorides. VASP gives the levels, and our own scripts find the band edges. Any check in GPAW calls Libxc through a wrapper of our own for LAK and HLE17, and makes some of its PAW files afresh.", "caveats": ["Our PAW files hold the 4f electrons of Nd in the core, as those of a trivalent ion, so its 4f moments and levels are left out unless a method treats that shell by name."]}, "structure": {"cell": {"a": 12.294, "b": 4.411, "c": 11.982}, "sites": [["Nd", "4c", 0.0166, 0.25, 0.1874], ["Nd", "4c", 0.1961, 0.25, 0.4985], ["Te", "4c", 0.1193, 0.25, 0.9428], ["Te", "4c", 0.2748, 0.25, 0.1982], ["Te", "4c", 0.4569, 0.25, 0.8764]], "relaxed_in": "r²SCAN+rVV10", "starting_structure": "a measured one from the Crystallography Open Database"}, "values": {"band_gap_in_TASK_in_eV": 0.6, "excess_of_the_least_direct_gap_over_the_band_gap_in_TASK_in_eV": 0}, "notes_on_the_results": {"notes": ["Band gap in TASK, by VASP, on the structure that r²SCAN+rVV10 gave: 0.60 eV, direct, at Γ.", "Band gap in r²SCAN+rVV10 itself, by our DFT code in the ground state: 0.14 eV, direct, at Γ."]}, "run_times": {"this_calculation": ["VASP, TASK ground state and band-edge search (20 atoms, 32 k-points): 7.9 min on 16 vCPUs (Intel Xeon)."]}}